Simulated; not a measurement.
{"formula": "Sr2AgGa", "space_group": "P2_1/m", "property": "electric field gradients and quadrupole couplings", "method": {"name": "r²SCAN", "program": "dft", "known_error": "In our tests on 74 crystals, 83 quadrupole couplings of various elements lay typically 10% from the measured ones, and within 25% four times in five, though small ones can be far off."}, "notes": ["The gradients are for atoms at rest. Vzz is the tensor's principal value of largest size. A coupling is the size of eQVzz/h, for the isotope's tabulated quadrupole moment Q (Stone, IAEA, INDC(NDS)-0833, 2021). A site's number counts its element's sites in the structure's order."], "caution": "Some of these results are doubtful; see the notes after them.", "values": {"sites": {"Sr1": {"Vzz_1e21_V_per_m2": 2.66, "asymmetry": 0.9, "isotope": "87Sr", "quadrupole_coupling_size_MHz": 19.6, "highest_NQR_line_MHz": 3.04}, "Sr2": {"Vzz_1e21_V_per_m2": -2.15, "asymmetry": 0.06, "isotope": "87Sr", "quadrupole_coupling_size_MHz": 15.9, "highest_NQR_line_MHz": 2.64}, "Ag": {"Vzz_1e21_V_per_m2": -15.2, "asymmetry": 0.25}, "Ga": {"Vzz_1e21_V_per_m2": 3.65, "asymmetry": 0.22, "Vzz_axis": "at 63° to its shortest bond (to Ag)", "isotope": "69Ga", "quadrupole_coupling_size_MHz": 15.1, "highest_NQR_line_MHz": 7.61}}}, "structure": {"cell": {"a": 6.07, "b": 4.764, "c": 9.036, "beta": 105.05}, "sites": [["Sr", "2e", 0.2114, 0.25, 0.427], ["Sr", "2e", 0.7156, 0.25, 0.9298], ["Ag", "2e", 0.6697, 0.25, 0.2762], ["Ga", "2e", 0.1638, 0.25, 0.7772]], "relaxed_in": "r²SCAN", "starting_structure": "a calculated one from the Alexandria database"}, "ground_state": {"method": "r²SCAN", "program": "dft", "energy_above_hull_meV_per_atom": 46, "magnetic_order": "none"}, "notes_on_the_results": {"notes": ["By Löwdin's projections, Ga's p orbital along the axis of Vzz holds 0.86 electrons, and the two across it 0.92 each on average. These counts move charge from anions to cations, so they compare only between sites with like neighbours, and to about 0.03 electron. In our tests an imbalance of under 0.2 electron followed the gradient poorly.", "At Sr1, Sr2 and Ag, a coarser mesh of k-points may change the gradient by up to a quarter, or by 0.04 × 10²¹ V/m² where it is small.", "Where the asymmetry is near 1, Vzz's sign and axis say little."]}, "run_times": {"this_property": ["r²SCAN single point with electric field gradients, 2 runs (8 atoms): 29 s (756 k-points) and 51 s (1,540 k-points) on 16 vCPUs (Intel Xeon).", "r²SCAN single point (8 atoms, 336 k-points): 15 s on 16 vCPUs (Intel Xeon).", "Together these used 25 vCPU-minutes."]}}